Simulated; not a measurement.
{"formula": "BiTaO4", "space_group": "Pnna", "property": "the gap and the moments in a hybrid functional", "method": {"name": "a hybrid functional, starting from the crystal as relaxed in r²SCAN", "program": "dft", "settings": {"hybrid": "PBE0"}, "run_in": "PBE0", "as_run": ["The DFT code calculated the crystal as relaxed in r²SCAN, with no atom moved, in PBE0, which has 25% exact exchange at every range, with the rest of exchange and correlation from PBE."], "in_general": "Bands and any moments are made self-consistent in the hybrid from the ground state's magnetic order, with atoms held and without spin–orbit coupling. The less a crystal screens, the more exact exchange it needs. In our tests against 125 nonmagnetic solids' measured gaps, HSE06 was mostly nearer where PBE0 gave under 5 eV, which averaged 0.5 too wide. PBE0 was nearer above. Beyond 6.5 eV both fell short. The DFT code gives the levels and the moments, and our own scripts find the band edges among them.", "caveats": ["Spin–orbit coupling, which is left out, may narrow this gap. In our tests on 266 insulators with bismuth, pooled over methods from PBE and r²SCAN to hybrids and G₀W₀, it took 0.45 eV off the gap in the median, and up to 1.7."]}, "notes": ["The DFT code calculated the crystal as relaxed in r²SCAN, with no atom moved, in PBE0, which has 25% exact exchange at every range, with the rest of exchange and correlation from PBE."], "structure": {"cell": {"a": 5.66, "b": 11.8, "c": 4.984}, "sites": [["Bi", "4c", 0.25, 0, 0.2209], ["Ta", "4d", 0.6363, 0.25, 0.25], ["O", "8e", 0.0848, 0.0977, 0.9123], ["O", "8e", 0.1435, 0.6959, 0.0059]], "relaxed_in": "r²SCAN", "starting_structure": "a measured one from the Crystallography Open Database"}, "values": {"band_gap_by_PBE0_in_eV": 5.2}, "notes_on_the_results": {"notes": ["Band gap (PBE0): 5.20 eV, indirect, from Γ to a point near k = (0.19, 0, 0). At their nearest, the two edges' k-points lie 0.21 Å⁻¹ apart. The least direct gap is 5.23 eV, at Γ. Spin–orbit coupling, which is left out, may narrow this gap. In our tests on 266 insulators with bismuth, pooled over methods from PBE and r²SCAN to hybrids and G₀W₀, it took 0.45 eV off the gap in the median, and up to 1.7. r²SCAN's own gap is 3.54 eV, and its least direct gap is 3.57 eV. Here k is in the reciprocal axes of the conventional cell."]}, "run_times": {"this_calculation": ["PBE0 single point with band energies (24 atoms, 18 k-points, bands at 7 k-points): 2.4 min on 16 vCPUs (Intel Xeon)."]}}